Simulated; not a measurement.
{"formula": "CuMoBr6", "space_group": "R-3", "property": "relaxed structure and formation energy", "method": {"name": "r²SCAN+U+rVV10 (U = 2.7 eV on Mo)", "program": "dft", "known_error": "On oxides and halides with a U in our tests, it missed measured formation enthalpies by 0.03 eV per atom and volumes by 2% on average. Its competing phases and elements may have used any of our builds. Put on one zero, their energies agreed within 0.13 meV per atom in nine of ten, but about one magnetic run in fifty ended in another state."}, "notes": ["A learned potential took the relaxation's first steps, and DFT finished it. No distortion of lower symmetry was looked for, except any that an order of spins or orbitals brings, so the crystal may be unstable against one.", "The hull is built from a list of measured and predicted phases of these elements, in the same method. Most of those were relaxed by a learned potential and then loosely by DFT, which in a few left the potential's cell as it was.", "The energies of the metals with a U, and of O₂, F₂ and Cl₂, each have a shift that is fitted to measured formation enthalpies.", "The states at the Fermi level are averaged over about 0.1 eV.", "The formation energy is relative to fcc Cu, Mo's fitted energy and solid Br₂.", "Our list of phases has no other structure of this formula, so none was compared.", "r²SCAN binds monovalent Cu in halides too weakly against divalent Cu and the metal, by 0.3 to 0.5 eV for each Cu atom in our tests against measurement. So it makes the real CuCl, CuBr and CuI unstable, and halides with less Cu too stable.", "r²SCAN+U+rVV10 can choose the wrong magnetic order, or give one to a crystal that really has none."], "caution": "Some of these results are doubtful; see the notes after them.", "values": {"formation_energy_eV_per_atom": -0.496, "energy_above_hull_meV_per_atom": 110, "band_gap_eV": 0.0, "states_at_fermi_level_per_eV_per_atom": 0.51, "unenhanced_sommerfeld_coefficient_mJ_per_K2_per_mol_of_atoms": 1.19, "density_g_per_cm3": 5.28, "volume_Å3_per_atom": 25.11, "magnetic_order": "ferrimagnetic", "kind_of_order_is_decided_in_this_method": true, "net_moment_μB_per_formula_unit": 1.0, "dimensions_of_bonding": 3, "is_polar": false, "nearest_neighbours_Å": {"Cu–Br": 2.55, "Mo–Br": 2.58}, "neighbours": {"Cu": "6 Br at 2.55 Å [CuBr₆ octahedron]", "Mo": "6 Br at 2.58 Å [MoBr₆ octahedron]", "Br": "1 Cu at 2.55 Å and 1 Mo at 2.58 Å (Cu–Br–Mo 131°)"}, "lowest_mixture_of_other_formulas": [{"formula": "MoBr3", "space_group": "R-3", "share_of_atoms": 0.5, "formation_energy_eV_per_atom": -0.895, "structure_is_by_analogy": true}, {"formula": "CuBr2", "space_group": "C2/m", "share_of_atoms": 0.375, "formation_energy_eV_per_atom": -0.422, "structure_is_from": "the Materials Project"}, {"formula": "Br2", "share_of_atoms": 0.125}], "energy_above_that_mixture_meV_per_atom": 110}, "structure": {"cell": {"a": 6.32, "c": 17.422}, "sites": [["Cu", "3a", 0, 0, 0], ["Mo", "3b", 0, 0, 0.5], ["Br", "18f", -0.0015, 0.3353, 0.5843]], "relaxed_in": "r²SCAN+U+rVV10 (U = 2.7 eV on Mo)", "before_relaxation": {"source": "a calculated one from the Alexandria database", "space_group": "R-3", "cell": {"a": 6.494, "c": 17.549}, "sites": [["Cu", "3a", 0, 0, 0], ["Mo", "3b", 0, 0, 0.5], ["Br", "18f", 0.0053, 0.3225, 0.5823]]}}, "notes_on_the_results": {"notes": ["Through its 6 Br, Cu shares corners with 6 Mo. Through its 6 Br, Mo shares corners with 6 Cu.", "Occupations of the d shells' natural orbitals, out of 1 for each spin, with U = 2.7 eV on Mo: Mo, majority 0.94, 0.91 × 2, 0.44 × 2 and minority 0.33 × 2, 0.12 × 3.", "The electrons with a U may settle in several states, and this is the lowest that a search found in this cell.", "The crystal comes out as a metal with its U, which suits insulators: a U favours moments, and an order of charges or orbitals that would open a gap can be missed."]}, "run_times": {"relaxation_and_ground_state": ["The learned potential PET-MAD, first guess at the structure, which DFT may not use (8 atoms): 19 s on 4 vCPUs (AMD EPYC).", "r²SCAN+U+rVV10 single point, 2 runs (8 atoms, spin-polarised): 41 s (98 k-points, light settings) and 87 s (4×4×4 k-mesh) on 4 vCPUs (Intel Xeon).", "r²SCAN+U+rVV10 single point, 4 runs (64 k-points, spin-polarised, light settings): from 2.2 min to 4.3 min (both of those: 16 atoms) on 16 vCPUs (Intel Xeon), summing to 12 min.", "r²SCAN+U+rVV10 search for the lowest filling of the orbitals, 3 runs (spin-polarised, light settings): from 21 s (8 atoms, 16 k-points) to 92 s (16 atoms, 8 k-points) on 4 vCPUs (Intel Xeon), summing to 3.4 min.", "r²SCAN+U+rVV10 single point, 13 runs (8 atoms): from 8 s (98 k-points, light settings) to 32 s (4×4×4 k-mesh, spin-polarised) on 4 vCPUs (Intel Xeon), summing to 3.2 min.", "r²SCAN+U+rVV10 single point, 22 runs (spin-polarised): from 5 s (8 atoms, 4×4×4 k-mesh, light settings) to 2.3 min (32 atoms, 112 k-points) on 16 vCPUs, summing to 9.4 min.", "r²SCAN+U+rVV10 relaxation, 10 runs (spin-polarised): from 22 s (8 atoms, 6×6×6 k-mesh, 6 steps) to 5.5 min (32 atoms, 60 k-points, 4 steps) on 16 vCPUs, summing to 13 min.", "r²SCAN+U+rVV10 single point with band energies, 3 runs (8 atoms, 448 k-points, spin-polarised): from 11 s (bands at 30 k-points) to 23 s (bands at 246 k-points) on 16 vCPUs (Intel Xeon), summing to 47 s.", "Together these used 10 vCPU-hours."]}}